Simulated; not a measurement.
{"formula": "Mn7Sb10O18Br8", "space_group": "P-1", "property": "magnetic ground state among collinear orders", "method": {"name": "r²SCAN+U+rVV10 (U = 1.7 eV on Mn)", "program": "dft", "known_error": "On oxides and halides with a U in our tests, it told rightly whether a magnet has a net moment or is an antiferromagnet in 158 of 184, missed measured ordered moments by 0.3 μB on average, and gave an order to 10 of 11 that really have none. Its competing phases and elements may have used any of our builds. Put on one zero, their energies agreed within 0.13 meV per atom in nine of ten, but about one magnetic run in fifty ended in another state."}, "notes": ["The moments are spins alone, and a site's is that within a sphere whose radius is about 0.4 of its atom's shortest bond.", "A label such as Mn1 counts that element's sites, in the structure's order.", "The values with spin–orbit coupling rest on a further run, with no atom moved and the spins started along c. All the others leave it out.", "In our tests on oxides of divalent Mn or Ni, the gap in r²SCAN with a U was mostly too narrow, by up to 1.8 eV."], "caution": "Some of these results are doubtful; see the notes after them.", "values": {"magnetic_order": "antiferromagnetic", "kind_of_order_is_decided_in_this_method": true, "net_moment_μB_per_formula_unit": 0.0, "site_moments_μB": {"Mn1": [4.0, -4.0], "Mn2": [4.13, -4.13], "Mn3": [4.17, -4.17], "Mn4": [4.21, -4.21], "O1": [0.04, -0.04], "O5": [0.03, -0.03]}, "with_spin_orbit": {"sizes_of_spin_moments_μB": {"Mn": {"from": 4.0, "to": 4.21}}}, "without_it_on_the_same_k_points": {"sizes_of_spin_moments_μB": {"Mn": {"from": 4.01, "to": 4.21}}}, "list_of_orders": [{"order": "the ground state's order (spins opposed in all of the Mn3–Mn3 pairs at 3.23 Å, none of the Mn2–Mn2 pairs at 3.40 Å, all of the Mn2–Mn3 pairs at 3.52 Å and none of the Mn2–Mn4 pairs at 7.06 Å)", "energy_meV_per_magnetic_atom": -4.9}, {"order": "spins opposed in all of the Mn3–Mn3 pairs at 3.23 Å, none of the Mn2–Mn2 pairs at 3.40 Å, all of the Mn2–Mn3 pairs at 3.52 Å and all of the Mn2–Mn4 pairs at 7.06 Å", "energy_meV_per_magnetic_atom": -4.8}, {"order": "spins opposed in none of the Mn3–Mn3 pairs at 3.23 Å, none of the Mn2–Mn2 pairs at 3.40 Å, all of the Mn2–Mn3 pairs at 3.52 Å and none of the Mn2–Mn4 pairs at 7.06 Å", "energy_meV_per_magnetic_atom": -4.4}, {"order": "parallel spins", "energy_meV_per_magnetic_atom": 0}]}, "structure": {"cell": {"a": 9.927, "b": 10.064, "c": 10.106, "alpha": 74.17, "beta": 66.01, "gamma": 65.28}, "sites": [["Mn", "1a", 0, 0, 0], ["Mn", "2i", 0.0111, 0.65, 0.874], ["Mn", "2i", 0.3454, 0.4611, 0.6022], ["Mn", "2i", 0.3548, 0.7368, 0.7008], ["Sb", "2i", 0.0149, 0.325, 0.7719], ["Sb", "2i", 0.3131, 0.7837, 0.3483], ["Sb", "2i", 0.3255, 0.4341, 0.9668], ["Sb", "2i", 0.3309, 0.1409, 0.864], ["Sb", "2i", 0.3352, 0.086, 0.4765], ["O", "2i", 0.0696, 0.5441, 0.0764], ["O", "2i", 0.0915, 0.1591, 0.9194], ["O", "2i", 0.2289, 0.2774, 0.0164], ["O", "2i", 0.2485, 0.295, 0.7084], ["O", "2i", 0.2586, 0.5628, 0.799], ["O", "2i", 0.3705, 0.9507, 0.3507], ["O", "2i", 0.4042, 0.6574, 0.5005], ["O", "2i", 0.4372, 0.9202, 0.6121], ["O", "2i", 0.4737, 0.2803, 0.8011], ["Br", "2i", 0.0242, 0.6323, 0.6072], ["Br", "2i", 0.0639, 0.9399, 0.7124], ["Br", "2i", 0.2857, 0.7849, 0.9898], ["Br", "2i", 0.3552, 0.4414, 0.3151]], "relaxed_in": "r²SCAN+U+rVV10 (U = 1.7 eV on Mn)", "starting_structure": "a measured one from the Crystallography Open Database"}, "ground_state": {"method": "r²SCAN+U+rVV10", "program": "dft", "energy_above_hull_meV_per_atom": 0}, "notes_on_the_results": {"notes": ["By their coarse meshes of k-points, the list's energies can be several meV off.", "Spins are opposed in all of the Mn3–Mn3 pairs at 3.21 Å and in none of the Mn3–Mn4 pairs at 3.24 Å. The spins form alternating (100) layers, 2.5 to 3.0 Å apart.", "This is the lowest state found from 48 collinear starts. The list's distances and energies, per Mn, are from rougher runs with fewer k-points, on the structure relaxed from parallel spins. With the two compared states relaxed and with the full k-points, this state lies 5.2 meV per Mn below parallel spins. The list leaves out further states, from −4.3 up."]}}